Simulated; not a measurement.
{"formula": "AuAsO4", "space_group": "C2/c", "property": "point defect", "of": {"defect": "N on O's site", "site": ["O", "8f", 0.0212, 0.2291, 0.0743]}, "method": {"name": "r²SCAN supercell at one k-point, searched from several starting structures in PBEsol, corrected for its size, and set against HSE06's band edges", "program": "VASP 6.6.1, with our DFT code for the band edges and the permittivity, and pydefect 0.10.1 for the correction", "known_error": "Twenty-four acceptors' levels were 0.26 eV from measured ones on average, and mostly too deep; formation energies were 0.5 eV off for Schottky and Frenkel pairs, nearly all in halides, and a like calculation of neutral oxygen vacancies was 0.8 eV off."}, "notes": ["The remaining notes are on the crystal's structure and ground state.", "In our tests on compounds of Rh, Ir, Pd, Pt or Au with oxygen or a halogen, the gap in r²SCAN was typically 30 to 50% narrower than HSE06's, which may itself be too wide."], "caution": "Some of these results are doubtful; see the notes after them.", "structure": {"cell": {"a": 8.031, "b": 5.879, "c": 7.849, "beta": 96.33}, "sites": [["Au", "4c", 0.25, 0.25, 0], ["As", "4e", 0, 0.0658, 0.25], ["O", "8f", 0.0212, 0.2291, 0.0743], ["O", "8f", 0.1808, 0.0861, 0.7826]], "relaxed_in": "r²SCAN", "starting_structure": "a calculated one from the Materials Project"}, "values": {"host_band_gap_eV": 3.72, "stable_charges": [1, 0, -1], "transition_levels": [{"charges": "+1/0", "above_valence_band_eV": 0.65, "below_conduction_band_eV": 3.07}, {"charges": "0/-1", "above_valence_band_eV": 2.77, "below_conduction_band_eV": 0.95}], "formation_energy_with_fermi_level_at_valence_band_top_eV": {"+1": 3.57, "0": 4.22, "-1": 6.99}, "formation_energy_with_fermi_level_in_mid_gap_eV": 4.22, "growth_for_these_energies": {"chemical_potentials_from_elements_at_0_K_eV": {"N": -1.03, "O": -0.42}, "in_equilibrium_with": ["elemental Au", "N₂ gas at 1000 K and 1 bar", "solid As₂O₅ from the Materials Project"]}, "unpaired_electrons": {"+1": 0, "0": 1, "-1": 0}, "capture_of_a_carrier": {"charge_before": -1, "captures": "hole", "zero_phonon_line_eV": 2.77, "relaxation_energy_eV": 1.16, "mean_phonon_energy_meV": 34, "huang_rhys_factor": 34.6, "classical_barrier_to_nonradiative_capture_eV": 0.56, "emission_peak_if_radiative_eV": 1.61, "emission_width_at_300_K_eV": 0.62}}, "ground_state": {"method": "r²SCAN", "program": "our DFT code", "energy_above_hull_meV_per_atom": 0, "magnetic_order": "none"}, "notes_on_the_results": {"notes": ["Charges from +1 to −1 were calculated, in a supercell of 48 atoms whose images lie 9.8 Å apart. There, at one mean-value k-point, away from Γ, VASP relaxed eight defect structures with PBEsol, and then, with r²SCAN, the best at each charge that the defect held. A relaxation stops, often at its first step in the second functional, once it is predicted to gain under 4 meV more in the first or 8 meV in the second, and that gain is counted. One that runs out of steps may have up to 50 meV left. The size correction (after Kumagai and Oba) uses a static permittivity of 5.1 to 6.9 by axis. Of two sites it is on the one that is lowest at a charge of −1, by 0.22 eV in PBEsol. Its other charges were started only there, and on another site its levels may differ.", "Aligned by the mean electrostatic potential, HSE06's valence-band top lies 0.89 eV below r²SCAN's, and its conduction-band bottom 0.52 eV above r²SCAN's, whose gap is 2.31 eV with the supercell's settings. These values leave out spin–orbit coupling, which widens the ground state's gap by 0.02 eV. Unless it is said below, a deep level stays put while those edges move, so its depth changes by that edge's shift.", "At a charge of −1, it has 1 As at 1.78 Å and 1 Au at 1.99 Å, where O had 1 As at 1.70 Å and 1 Au at 1.99 Å, and lies 0.5 Å off the site. At a charge of 0, with one unpaired electron and 78% of the atoms' spin on one N, it has 1 As at 1.83 Å and 1 Au at 1.96 Å, where O had 1 As at 1.70 Å and 1 Au at 1.99 Å. At a charge of +1, it has 1 O at 1.56 Å, 1 As at 1.88 Å and 1 Au at 2.04 Å, where O had 1 As at 1.70 Å and 1 Au at 1.99 Å, and lies 0.6 Å off the site, and one O atom has moved 0.8 Å towards the defect's site.", "By these energies the crystal can't form from O₂ at 1000 K and 1 bar (−1.10 eV for O), so the growth that needs the least of that gas is taken, whether or not it is the best.", "At a charge of −1 the defect can capture a hole from the valence-band top, which frees 2.77 eV. The atoms then move, by 6.3 amu^½ Å in mass-weighted distance, and give 1.16 eV to phonons, so the emission peaks at 1.61 eV. Of that relaxation, 0.16 eV is the correction for the cell's size, mostly for the ions' polarisation beyond it. The motion and its forces are only those within the cell. By the forces that set off that motion, the phonons' mean energy is 34 meV, and so the Huang–Rhys factor is 35. That makes the band 0.47 eV wide at half its height in the cold, and 0.62 eV at 300 K. The two states' parabolas cross 0.56 eV up, which is the classical barrier to capture without light. Any error in HSE06's gap passes into these energies. Stiff modes rule the phonons' mean energy, so the Huang–Rhys factor is a lower bound. In our tests in GaN, this method's emission peaks were 0.15 to 0.9 eV too low.", "The level (+1/0) lies inside r²SCAN's own valence band, and would leave the gap if it moved with that edge to HSE06's. Only the nearest neighbours are listed, so longer bonds may be left out. HSE06 often makes so wide a gap too narrow, by a few tenths of an eV or, in the widest, by over 2 eV, so levels may lie further from one edge or both than is given, and one just inside the true gap may be missed. The edges' error also passes into the formation energies of charged states, and of those with a shallow or localised carrier."]}, "run_times": {"this_property": ["Our DFT code, r²SCAN single point (12 atoms, 48 k-points): 9 s on 4 vCPUs (AMD EPYC).", "Our DFT code, HSE06 single point with band energies (12 atoms, 48 k-points, bands at 3 k-points): 54 s on 16 vCPUs (AMD EPYC).", "Our DFT code, r²SCAN single point with band energies (12 atoms, 108 k-points, bands at 4 k-points): 12 s on 4 vCPUs (AMD EPYC).", "Our DFT code, r²SCAN DFPT Γ-point phonons, permittivity and Born charges with their ground state (12 atoms, 96 k-points, further k-points of its own for the field's response): 31 s on 16 vCPUs (AMD EPYC).", "pydefect, finite-size charge corrections, 8 runs: 2 to 3 s each on 4 vCPUs, summing to 19 s.", "Its runs, timed or not, include those on the perfect crystal, and any on an element, but not those behind its hull of competing phases."]}}